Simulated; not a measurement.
{"material": "amorphous Si₀.₆Y₀.₄O₁.₈ on monolayer MoSe₂", "family": "amorphous insulators on monolayer channels", "design": {"channel": "MoSe2", "host": "Si", "guest": "Y", "share": 0.4, "nitrogen": 0}, "what": "one periodic stack of amorphous Si₀.₆Y₀.₄O₁.₈ and monolayer MoSe₂, with two interfaces", "formula": "Mo12Y18H8O85Se24Si27", "method": "A stack is periodic, with one perfect trigonal prismatic sheet of 12 formula units between the two faces of a film of the insulator. The film was melted and quenched alone by the learned potential PET-MAD, with every mass set to 25 u, and four hydrogens on each face, which extra anions balance (two H₂O in an oxide). Restraints kept it within 21 Å, the anions apart, and each hydrogen on an anion near its face. That potential, with D3's dispersion, laid the sheet on the film and set the stack's height. Then r²SCAN+rVV10 relaxed its atoms for up to about eight steps at Γ, and r²SCAN at one other k-point lined up the sheet and the film's middle by the potentials at their atoms. The insulator's edges are medians over 6 cells of the glass alone, which PET-MAD quenched and r²SCAN relaxed. They are from PBE0 with 1/ε∞ of exact exchange, in one snapshot of PET-MAD's zero-point and 300 K vibrations. The sheet is cut from the 2H crystal, as r²SCAN+rVV10 relaxes that. Its edges are the free sheet's in HSE06, each moved as spin–orbit coupling moves r²SCAN's. The code is our DFT code, but for the crystal, the spin–orbit shifts and the glass's ε∞, which are VASP's.", "check_against_measurements": {"summary": "This method failed its check, against 20 barriers for holes by photoemission on MoS₂ and WS₂ of one or more layers. A change of insulator was 1.31 eV off (root mean square), where 0.5 was allowed and predicting no change gives 1.28. The values were 1.0 eV off, and the worst, one each of TiO₂ and ZnO, 2.5 eV. Three changes of channel on silica were 0.95 eV off, against 0.57. Six conduction edges by internal photoemission were from 0.4 eV too low to 1.4 eV too high. These figures are from before hydrogen was tethered to the anions in the melt. The channel's gap, which the barrier for electrons subtracts, is unchecked, as are the density, the permittivity and the bonds.", "properties": {}}, "caveats": ["The barriers rest on the dipoles of the film's faces, which the potential and the assumed amount of hydrogen set, and the standard errors leave that out. The potential feels no long-range field, and nothing keeps a film unpolarised. So a stack's barriers are for the film's middle, between faces whose own can differ by 2 eV. An insulator that is grown on a sheet may meet it quite differently, and its screening of the sheet's gap isn't included.", "A stack has a gap if r²SCAN gives it over 0.3 eV at its one k-point. The others are averaged in, and the mean is unsound if they are the majority.", "By our own rule, a cell is partly crystallised if its cations' strongest Bragg peak is over half a perfect crystal's. Glassy ones have 0.15 to 0.4 of it, and some lie between.", "The hybrid's gaps of these glasses can miss those of real films by about 2 eV either way. Silica's is 9.9 eV against a measured 8.9 (Afanas'ev and Stesmans, 2000).", "The quick quench leaves defects in some films, such as molecules of water, or silicon with under four anions."], "this_stack": {"electron_barrier_ev": 2.211, "hole_barrier_ev": 3.599, "r2scan_gap_at_one_k_point_ev": 1.999}, "mean_of_all_stacks": {"electron_barrier_ev": 2.46, "hole_barrier_ev": 3.351, "percent_with_a_gap": 100.0}, "partly_crystallised": false, "strongest_bragg_peak_of_the_cations": 0.248, "closest_pair_across_without_hydrogen": {"atoms": "Se–O", "angstrom": 3.2}, "hydrogens_on_no_anion": 0, "quench_ps": 13.8, "structure_from_learned_potential": {"lattice_angstrom": [[11.46, 0.0, 0.0], [-5.73, 9.924, 0.0], [0.0, 0.0, 25.893]], "sites_fractional": [["Mo", 0.1671, 0.6609, 0.0507], ["Se", 0.831, 0.3283, 0.9861], ["Se", 0.8338, 0.329, 0.1141], ["Mo", 0.3336, 0.9957, 0.0514], ["Se", 0.001, 0.6615, 0.987], ["Se", 0.0002, 0.6619, 0.1144], ["Mo", 0.1665, 0.1624, 0.0501], ["Se", 0.8343, 0.83, 0.9865], ["Se", 0.8337, 0.8299, 0.1143], ["Mo", 0.333, 0.4942, 0.0496], ["Se", 0.9998, 0.1617, 0.9856], ["Se", 0.0, 0.1636, 0.1134], ["Mo", 0.5003, 0.8291, 0.0508], ["Se", 0.1669, 0.4957, 0.9855], ["Se", 0.1658, 0.4921, 0.1126], ["Mo", 0.4988, 0.3281, 0.0508], ["Se", 0.168, 0.9951, 0.987], ["Se", 0.1659, 0.9961, 0.1146], ["Mo", 0.6666, 0.6621, 0.0503], ["Se", 0.3333, 0.3278, 0.9859], ["Se", 0.3319, 0.3284, 0.1143], ["Mo", 0.8333, 0.9969, 0.0502], ["Se", 0.5004, 0.6629, 0.9864], ["Se", 0.4993, 0.6612, 0.1138], ["Mo", 0.6656, 0.1621, 0.0508], ["Se", 0.3335, 0.829, 0.9872], ["Se", 0.3332, 0.8275, 0.115], ["Mo", 0.8329, 0.4949, 0.0505], ["Se", 0.4985, 0.1615, 0.9871], ["Se", 0.4994, 0.1626, 0.1151], ["Mo", 0.0009, 0.8291, 0.0505], ["Se", 0.6656, 0.4946, 0.9868], ["Se", 0.6664, 0.4958, 0.1145], ["Mo", 0.999, 0.3281, 0.0491], ["Se", 0.6657, 0.9958, 0.9867], ["Se", 0.667, 0.9962, 0.1146], ["Y", 0.6687, 0.7191, 0.6028], ["O", 0.8998, 0.2438, 0.7766], ["O", 0.7351, 0.9297, 0.6041], ["Si", 0.4048, 0.7775, 0.6643], ["O", 0.0391, 0.5214, 0.5849], ["Y", 0.2863, 0.4195, 0.4039], ["O", 0.9667, 0.1114, 0.2324], ["O", 0.3872, 0.4516, 0.325], ["Y", 0.9348, 0.8719, 0.8454], ["O", 0.6502, 0.4718, 0.6637], ["Y", 0.6388, 0.1089, 0.6542], ["O", 0.6705, 0.2954, 0.5601], ["O", 0.2058, 0.5501, 0.3811], ["Si", 0.0594, 0.146, 0.3904], ["Si", 0.893, 0.2173, 0.7154], ["O", 0.0453, 0.2264, 0.8502], ["O", 0.5306, 0.341, 0.3792], ["O", 0.5088, 0.1821, 0.2778], ["O", 0.442, 0.9259, 0.6865], ["Y", 0.9269, 0.5572, 0.8226], ["O", 0.8228, 0.2952, 0.6861], ["Si", 0.8441, 0.06, 0.5743], ["O", 0.3599, 0.7723, 0.6029], ["Si", 0.5614, 0.6474, 0.4703], ["O", 0.9508, 0.9204, 0.2995], ["Y", 0.2939, 0.709, 0.4509], ["Si", 0.547, 0.2911, 0.5269], ["Si", 0.5286, 0.8661, 0.3512], ["Si", 0.7938, 0.6023, 0.6861], ["O", 0.3088, 0.3214, 0.8424], ["Si", 0.3919, 0.4285, 0.5383], ["Si", 0.6292, 0.4334, 0.4215], ["O", 0.1597, 0.586, 0.2192], ["O", 0.1225, 0.0508, 0.8633], ["Si", 0.2207, 0.6343, 0.7537], ["O", 0.077, 0.6632, 0.4089], ["Si", 0.1095, 0.5969, 0.3561], ["Si", 0.0289, 0.0801, 0.2835], ["O", 0.6795, 0.148, 0.4842], ["O", 0.0435, 0.2899, 0.6894], ["O", 0.1796, 0.1059, 0.274], ["O", 0.9175, 0.6865, 0.327], ["O", 0.2126, 0.9599, 0.7499], ["Y", 0.3719, 0.2365, 0.3224], ["O", 0.7054, 0.4575, 0.8343], ["Si", 0.1633, 0.1924, 0.8361], ["O", 0.5292, 0.7519, 0.675], ["O", 0.6292, 0.3661, 0.4751], ["O", 0.7774, 0.1592, 0.5823], ["Y", 0.8157, 0.8109, 0.3637], ["Si", 0.7592, 0.2372, 0.5321], ["O", 0.4124, 0.1524, 0.5115], ["Si", 0.5187, 0.3439, 0.6904], ["Si", 0.9346, 0.625, 0.4381], ["Si", 0.4222, 0.0253, 0.2895], ["Si", 0.0218, 0.4996, 0.5249], ["O", 0.2565, 0.907, 0.546], ["O", 0.2649, 0.3825, 0.5761], ["O", 0.5098, 0.9487, 0.3029], ["O", 0.8282, 0.7606, 0.5573], ["O", 0.5434, 0.3597, 0.7534], ["O", 0.9623, 0.4823, 0.3351], ["O", 0.2206, 0.2005, 0.3828], ["O", 0.4542, 0.8758, 0.4026], ["O", 0.2864, 0.5507, 0.7742], ["Si", 0.6563, 0.4974, 0.784], ["Si", 0.4948, 0.6025, 0.3068], ["O", 0.8581, 0.048, 0.5116], ["O", 0.283, 0.781, 0.7818], ["Y", 0.3722, 0.4286, 0.7713], ["O", 0.1582, 0.5288, 0.4956], ["Y", 0.1272, 0.8787, 0.2963], ["O", 0.1392, 0.0548, 0.5104], ["O", 0.0678, 0.2629, 0.4289], ["Si", 0.1039, 0.0178, 0.7417], ["Si", 0.2657, 0.0589, 0.5402], ["Y", 0.1772, 0.2383, 0.6433], ["O", 0.3169, 0.0126, 0.3356], ["O", 0.7834, 0.0564, 0.7052], ["O", 0.7974, 0.572, 0.7488], ["O", 0.6131, 0.5619, 0.4367], ["O", 0.5067, 0.5932, 0.5305], ["O", 0.1315, 0.0482, 0.6812], ["O", 0.9521, 0.9143, 0.7593], ["O", 0.9251, 0.6188, 0.6606], ["O", 0.5895, 0.593, 0.7808], ["O", 0.8665, 0.678, 0.8816], ["O", 0.4958, 0.3799, 0.5584], ["O", 0.4455, 0.8579, 0.5084], ["Y", 0.3096, 0.014, 0.6615], ["Y", 0.9218, 0.8898, 0.4961], ["O", 0.9553, 0.4047, 0.8576], ["O", 0.7261, 0.4366, 0.295], ["O", 0.3798, 0.3494, 0.6854], ["O", 0.7939, 0.136, 0.867], ["Y", 0.6399, 0.9614, 0.4566], ["O", 0.4478, 0.7126, 0.3257], ["O", 0.3153, 0.9206, 0.2457], ["Si", 0.3935, 0.8944, 0.5611], ["O", 0.6454, 0.6561, 0.3224], ["O", 0.3191, 0.3672, 0.4836], ["O", 0.9172, 0.3362, 0.5148], ["O", 0.0112, 0.1621, 0.3319], ["O", 0.4835, 0.0303, 0.5928], ["O", 0.9464, 0.5721, 0.494], ["Y", 0.327, 0.7331, 0.2531], ["O", 0.7985, 0.5031, 0.4003], ["O", 0.9054, 0.7455, 0.4356], ["O", 0.6852, 0.7983, 0.4712], ["O", 0.1606, 0.1639, 0.7714], ["Si", 0.2218, 0.8736, 0.801], ["O", 0.2574, 0.6624, 0.6899], ["O", 0.0696, 0.784, 0.8212], ["O", 0.5017, 0.1993, 0.6746], ["O", 0.6794, 0.9122, 0.37], ["Si", 0.928, 0.2617, 0.8383], ["O", 0.7663, 0.7272, 0.6788], ["O", 0.3252, 0.9794, 0.8431], ["Y", 0.0945, 0.2552, 0.5125], ["O", 0.9604, 0.9963, 0.4116], ["O", 0.4303, 0.6291, 0.4399], ["O", 0.4656, 0.6236, 0.2442], ["Y", 0.7213, 0.8442, 0.7345], ["O", 0.0018, 0.1479, 0.5897], ["O", 0.7518, 0.8851, 0.8198], ["O", 0.2716, 0.1163, 0.5978], ["Y", 0.013, 0.4955, 0.6662], ["O", 0.0582, 0.5584, 0.7526], ["Si", 0.8473, 0.5268, 0.3326], ["O", 0.1868, 0.7184, 0.3158], ["H", 0.8942, 0.1285, 0.2393], ["H", 0.4773, 0.5739, 0.2167], ["H", 0.0725, 0.5118, 0.2113], ["H", 0.6653, 0.3385, 0.2931], ["H", 0.7226, 0.1552, 0.8736], ["H", 0.7408, 0.9564, 0.8354], ["H", 0.2855, 0.0275, 0.8597], ["H", 0.7738, 0.6081, 0.8861]]}, "structure_after_r2scan": {"lattice_angstrom": [[11.46, 0.0, 0.0], [-5.73, 9.924, 0.0], [0.0, 0.0, 25.893]], "sites_fractional": [["Mo", 0.1911, 0.6337, 0.046], ["Se", 0.8563, 0.3004, 0.9817], ["Se", 0.8586, 0.302, 0.1101], ["Mo", 0.3578, 0.9674, 0.0467], ["Se", 0.0252, 0.6344, 0.9813], ["Se", 0.0242, 0.6346, 0.1097], ["Mo", 0.1913, 0.1343, 0.0456], ["Se", 0.8589, 0.8048, 0.9817], ["Se", 0.8582, 0.8013, 0.1097], ["Mo", 0.3574, 0.4667, 0.045], ["Se", 0.0244, 0.1345, 0.9815], ["Se", 0.0256, 0.1357, 0.1098], ["Mo", 0.5247, 0.801, 0.0464], ["Se", 0.1907, 0.4676, 0.9808], ["Se", 0.1913, 0.4661, 0.1092], ["Mo", 0.5241, 0.3009, 0.0458], ["Se", 0.1929, 0.968, 0.9817], ["Se", 0.1902, 0.9677, 0.1102], ["Mo", 0.6916, 0.6348, 0.0452], ["Se", 0.3578, 0.3001, 0.981], ["Se", 0.3574, 0.301, 0.1099], ["Mo", 0.858, 0.9692, 0.0463], ["Se", 0.5244, 0.6351, 0.9813], ["Se", 0.5243, 0.6324, 0.1095], ["Mo", 0.6907, 0.1345, 0.0464], ["Se", 0.3583, 0.8013, 0.9822], ["Se", 0.3575, 0.7994, 0.1111], ["Mo", 0.8578, 0.468, 0.0456], ["Se", 0.5239, 0.1335, 0.9819], ["Se", 0.5242, 0.1351, 0.1106], ["Mo", 0.0251, 0.8016, 0.0454], ["Se", 0.6906, 0.4669, 0.9814], ["Se", 0.6912, 0.4683, 0.1097], ["Mo", 0.0243, 0.3011, 0.0453], ["Se", 0.6907, 0.9683, 0.982], ["Se", 0.6912, 0.9682, 0.1107], ["Y", 0.6704, 0.7321, 0.6049], ["O", 0.9128, 0.2765, 0.7764], ["O", 0.7734, 0.9487, 0.6161], ["Si", 0.41, 0.7974, 0.6669], ["O", 0.0377, 0.559, 0.5857], ["Y", 0.2862, 0.427, 0.4031], ["O", 0.9576, 0.1198, 0.2345], ["O", 0.3825, 0.4577, 0.3239], ["Y", 0.9122, 0.8632, 0.8426], ["O", 0.6383, 0.4757, 0.6683], ["Y", 0.6334, 0.1372, 0.656], ["O", 0.6649, 0.3023, 0.5644], ["O", 0.1964, 0.5534, 0.3818], ["Si", 0.0538, 0.1562, 0.3929], ["Si", 0.8931, 0.2495, 0.7155], ["O", 0.0051, 0.1974, 0.8524], ["O", 0.5208, 0.3412, 0.3805], ["O", 0.4969, 0.1843, 0.2777], ["O", 0.4332, 0.9453, 0.6833], ["Y", 0.9257, 0.5538, 0.823], ["O", 0.8221, 0.3284, 0.6882], ["Si", 0.8524, 0.0741, 0.5784], ["O", 0.3775, 0.778, 0.6043], ["Si", 0.5563, 0.6543, 0.4696], ["O", 0.9441, 0.9303, 0.3023], ["Y", 0.2873, 0.7148, 0.4505], ["Si", 0.5425, 0.2961, 0.529], ["Si", 0.519, 0.8714, 0.3512], ["Si", 0.7781, 0.6049, 0.693], ["O", 0.2761, 0.3191, 0.8545], ["Si", 0.3923, 0.4428, 0.5397], ["Si", 0.62, 0.434, 0.4227], ["O", 0.1608, 0.5801, 0.2181], ["O", 0.1002, 0.0392, 0.8648], ["Si", 0.2253, 0.6466, 0.7554], ["O", 0.0676, 0.6681, 0.4085], ["Si", 0.1001, 0.6001, 0.3559], ["Si", 0.0212, 0.0898, 0.2855], ["O", 0.6818, 0.1571, 0.4881], ["O", 0.0382, 0.3116, 0.6857], ["O", 0.1709, 0.1143, 0.2746], ["O", 0.909, 0.6911, 0.3265], ["O", 0.2049, 0.9675, 0.7511], ["Y", 0.3622, 0.2387, 0.3225], ["O", 0.7084, 0.413, 0.8314], ["Si", 0.1386, 0.1852, 0.8424], ["O", 0.5393, 0.7835, 0.6805], ["O", 0.6232, 0.3672, 0.4763], ["O", 0.7849, 0.1723, 0.5879], ["Y", 0.8064, 0.8214, 0.3658], ["Si", 0.7535, 0.2415, 0.5379], ["O", 0.4103, 0.1532, 0.5156], ["Si", 0.5036, 0.3482, 0.6933], ["Si", 0.925, 0.6346, 0.4365], ["Si", 0.4095, 0.0267, 0.2885], ["Si", 0.0099, 0.5201, 0.5273], ["O", 0.2698, 0.9191, 0.5637], ["O", 0.2716, 0.411, 0.579], ["O", 0.4976, 0.9514, 0.3026], ["O", 0.8111, 0.7567, 0.5541], ["O", 0.5298, 0.3447, 0.7554], ["O", 0.9518, 0.4855, 0.3357], ["O", 0.2143, 0.2068, 0.3843], ["O", 0.4449, 0.8802, 0.4028], ["O", 0.2927, 0.564, 0.7757], ["Si", 0.6442, 0.4695, 0.7916], ["Si", 0.4899, 0.6097, 0.3062], ["O", 0.8366, 0.0407, 0.5166], ["O", 0.2805, 0.7922, 0.7839], ["Y", 0.3611, 0.4256, 0.7832], ["O", 0.1435, 0.5354, 0.4979], ["Y", 0.1147, 0.8812, 0.2947], ["O", 0.1349, 0.0154, 0.5084], ["O", 0.0685, 0.2769, 0.4312], ["Si", 0.1038, 0.0336, 0.7446], ["Si", 0.263, 0.0573, 0.5437], ["Y", 0.1782, 0.2597, 0.6439], ["O", 0.3034, 0.0136, 0.3344], ["O", 0.7784, 0.0913, 0.7057], ["O", 0.7791, 0.5707, 0.7548], ["O", 0.5998, 0.5597, 0.4381], ["O", 0.5083, 0.606, 0.5307], ["O", 0.1307, 0.0707, 0.6843], ["O", 0.9496, 0.9299, 0.7584], ["O", 0.9138, 0.6305, 0.6677], ["O", 0.5704, 0.5543, 0.8033], ["O", 0.8396, 0.6625, 0.8732], ["O", 0.4903, 0.3865, 0.5587], ["O", 0.4367, 0.8597, 0.5075], ["Y", 0.2881, 0.0164, 0.6605], ["Y", 0.917, 0.8988, 0.4969], ["O", 0.9667, 0.4139, 0.8622], ["O", 0.7151, 0.4401, 0.2958], ["O", 0.3705, 0.3638, 0.6912], ["O", 0.7648, 0.1515, 0.8588], ["Y", 0.6364, 0.9707, 0.4576], ["O", 0.4399, 0.7169, 0.3262], ["O", 0.3037, 0.9223, 0.2448], ["Si", 0.4066, 0.9008, 0.5643], ["O", 0.6393, 0.6633, 0.3237], ["O", 0.3131, 0.3807, 0.4858], ["O", 0.9099, 0.3544, 0.5216], ["O", 0.0068, 0.1732, 0.3342], ["O", 0.5224, 0.0379, 0.5874], ["O", 0.9351, 0.5858, 0.4935], ["Y", 0.319, 0.7361, 0.2516], ["O", 0.789, 0.5093, 0.4004], ["O", 0.8965, 0.7552, 0.4337], ["O", 0.6801, 0.8042, 0.4653], ["O", 0.159, 0.1747, 0.7771], ["Si", 0.2116, 0.8788, 0.8025], ["O", 0.2634, 0.6809, 0.692], ["O", 0.0576, 0.7852, 0.8204], ["O", 0.48, 0.2059, 0.6703], ["O", 0.6713, 0.9223, 0.369], ["Si", 0.9158, 0.2674, 0.8392], ["O", 0.7516, 0.7296, 0.6833], ["O", 0.3098, 0.9832, 0.8459], ["Y", 0.0967, 0.311, 0.5145], ["O", 0.9496, 0.0087, 0.4144], ["O", 0.4221, 0.6338, 0.4407], ["O", 0.4637, 0.6349, 0.244], ["Y", 0.7382, 0.8881, 0.7267], ["O", 0.0146, 0.1744, 0.5841], ["O", 0.7377, 0.8898, 0.8122], ["O", 0.2595, 0.1282, 0.5975], ["Y", 0.015, 0.5212, 0.6672], ["O", 0.0625, 0.5694, 0.7534], ["Si", 0.8379, 0.5314, 0.3323], ["O", 0.1763, 0.7194, 0.3147], ["H", 0.8856, 0.1385, 0.2399], ["H", 0.4821, 0.5941, 0.2148], ["H", 0.0816, 0.4973, 0.2094], ["H", 0.6556, 0.3421, 0.293], ["H", 0.6992, 0.1809, 0.8601], ["H", 0.7075, 0.9431, 0.831], ["H", 0.2645, 0.0244, 0.8636], ["H", 0.7488, 0.5993, 0.8838]]}, "definitions": "The barrier for holes is the channel's valence edge less the insulator's, and that for electrons is the insulator's conduction edge less the channel's. By our own rule, the glass's valence edge passes over one filled level for every 20 anions, which in oxides usually puts it 0.2 to 0.7 eV under the highest, and with nitrogen can put it further. Its conduction edge passes over up to as many empty levels that are spread over fewer than ten atoms.", "run_times": ["r²SCAN and HSE06 on the channel in our DFT code, 2 runs (3 to 12 atoms): 10 to 58 s each on 16 vCPUs (AMD EPYC).", "melt, quench and vibrations of the glass with PET-MAD, 6 runs (112 atoms): 1,840 to 2,457 s each on 4 vCPUs (AMD EPYC).", "r²SCAN relaxation of the glass in our DFT code, 6 runs (112 atoms): 93 to 392 s each on 16 vCPUs (AMD EPYC, Intel Xeon).", "levels of the glass in our DFT code, once with HSE06 and twice with dielectric-dependent PBE0, 6 runs (112 atoms): 180 to 493 s each on 16 vCPUs (AMD EPYC, Intel Xeon).", "melt and quench of the film with PET-MAD, 16 runs (138 atoms): 1,823 to 3,095 s each on 4 vCPUs (AMD EPYC).", "relaxation of the sheet on the film with PET-MAD and D3, 16 runs (174 atoms): 323 to 817 s each on 4 vCPUs (AMD EPYC, Intel Xeon).", "r²SCAN+rVV10 relaxation of the stack in our DFT code, 16 runs (174 atoms): 88 to 236 s each on 16 vCPUs (AMD EPYC, Intel Xeon)."]}